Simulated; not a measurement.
{"series": "On surfaces of Al₂O₃ that end in a halide, a metal atom takes 2 acac in exchange for the surface's halide", "what_changes": "the face or the site", "about": "These values are gathered from the members' own records, and the series may have further members that aren't given here. A pair of members is compared in the methods that have both. The methods disagree on it if two put it in opposite orders, each by more than any stated margin, and it's otherwise too close to tell if one is within that margin. Signs are counted likewise. A percentage is null where the mean size is within the margin. Agreement between methods doesn't show that they're right.", "quantities": [{"quantity": "the energy to take up the last ligand from its acid, in eV", "methods_and_checks": ["A model of a step in thermal atomic layer etching. Materials and reagents are varied systematically, so this pair needn't be a known or workable etch. Each value is the energy of its equation's right side less the left, so a large positive one is a very unfavourable step. What isn't in square brackets is a gas. Each gas is the one written molecule, though some would condense or form dimers, as those of Al and Ga do strongly. Plane-wave PAW DFT, with no zero-point terms. Learned potentials proposed the structures, r²SCAN+rVV10 converged them, and any other method is a single point on those. RPBE has no dispersion term, so can put a state that dispersion binds, as it does a large adsorbed molecule, far too high. This sort missed our check against the temperatures at which chlorosilanes and TiCl₄ begin to etch fluoride powders, which tests only an order. Over 17 cases, the energy of an atom's whole removal from one flat face in r²SCAN+rVV10 put 28 of 38 like pairs (74%) in the measured order, where the mark was 75% and chance gives 50%. Those cases rest on seven slabs, and no other ligand or sort of surface was tested. With two or more ligands on the atom, one search alone can miss a far lower form. "], "members": [{"member": "amorphous Al₂O₃ with 7.2 F per nm²", "note": "[Al with 1 acac] + Hacac → [Al with 2 acac] + HF. With 1 acac, the Al atom has moved 2.8 Å from its site. With 2 acac, the Al atom has moved 2.8 Å from its site. acac is acetylacetonate. The whole face can rebuild to a lower form. Its own record lists a doubt.", "r²SCAN+rVV10": -0.26, "HSE06-D3(BJ)": -0.24, "rev-vdW-DF2": -0.06, "RPBE": 1.03, "ωB97M-V": -0.37}, {"member": "fluorinated α-Al₂O₃(0001), with 10.2 F per nm²", "note": "[Al with 1 acac] + Hacac → [Al with 2 acac] + HF. It starts from a rebuilt surface, 0.97 eV below the prepared one in r²SCAN+rVV10, in which the Al atom has moved 5.5 Å and has 3 F and 3 O as neighbours. acac is acetylacetonate. Its own record lists a doubt.", "r²SCAN+rVV10": -0.47, "HSE06-D3(BJ)": -0.54, "rev-vdW-DF2": -0.33, "RPBE": 0.85, "ωB97M-V": -0.63}, {"member": "fluorinated α-Al₂O₃(0001), with 15.3 F per nm²", "note": "[Al with 1 acac] + Hacac → [Al with 2 acac] + HF. With 2 acac, the Al atom has moved 3.1 Å from its site, and is already partly removed. acac is acetylacetonate. By a learned potential, the surface with 2 acac on its Al atom and 2 F fewer is metastable by about 0.6 eV. Its own record lists a doubt.", "r²SCAN+rVV10": 0.48, "HSE06-D3(BJ)": 0.38, "rev-vdW-DF2": 0.19, "RPBE": 0.08, "ωB97M-V": 0.41}], "agreement": {"margin": 0.03, "all methods but RPBE": {"on_each_member's_sign": {"agree": 3, "disagree": 0}, "on_each_pair's_order": {"agree": 3, "disagree": 0}}, "all methods": {"on_each_member's_sign": {"agree": 1, "disagree": 2}, "on_each_pair's_order": {"agree": 1, "disagree": 2}}, "HSE06-D3(BJ) against r²SCAN+rVV10": {"on_each_member's_sign": {"agree": 3, "disagree": 0}, "on_each_pair's_order": {"agree": 3, "disagree": 0}, "mean_difference": -0.05, "mean_absolute_difference_as_percent_of_the_mean_size": 15.7, "mean_absolute_difference_in_changes_between_members_as_percent_of_their_mean_size": 12.6}, "rev-vdW-DF2 against r²SCAN+rVV10": {"on_each_member's_sign": {"agree": 3, "disagree": 0}, "on_each_pair's_order": {"agree": 3, "disagree": 0}, "mean_difference": 0.0167, "mean_absolute_difference_as_percent_of_the_mean_size": 52.1, "mean_absolute_difference_in_changes_between_members_as_percent_of_their_mean_size": 51.6}, "ωB97M-V against r²SCAN+rVV10": {"on_each_member's_sign": {"agree": 3, "disagree": 0}, "on_each_pair's_order": {"agree": 3, "disagree": 0}, "mean_difference": -0.113, "mean_absolute_difference_as_percent_of_the_mean_size": 28.1, "mean_absolute_difference_in_changes_between_members_as_percent_of_their_mean_size": 9.5}, "RPBE against r²SCAN+rVV10": {"on_each_member's_sign": {"agree": 1, "disagree": 2}, "on_each_pair's_order": {"agree": 1, "disagree": 2}, "mean_difference": 0.737, "mean_absolute_difference_as_percent_of_the_mean_size": 248.8, "mean_absolute_difference_in_changes_between_members_as_percent_of_their_mean_size": 181.1}}}, {"quantity": "the energy for the atom to leave with its ligands, in eV", "methods_and_checks": ["A model of a step in thermal atomic layer etching. Materials and reagents are varied systematically, so this pair needn't be a known or workable etch. Each value is the energy of its equation's right side less the left, so a large positive one is a very unfavourable step. What isn't in square brackets is a gas. Each gas is the one written molecule, though some would condense or form dimers, as those of Al and Ga do strongly. Plane-wave PAW DFT, with no zero-point terms. Learned potentials proposed the structures, r²SCAN+rVV10 converged them, and any other method is a single point on those. RPBE has no dispersion term, so can put a state that dispersion binds, as it does a large adsorbed molecule, far too high. This sort missed our check against the temperatures at which chlorosilanes and TiCl₄ begin to etch fluoride powders, which tests only an order. Over 17 cases, the energy of an atom's whole removal from one flat face in r²SCAN+rVV10 put 28 of 38 like pairs (74%) in the measured order, where the mark was 75% and chance gives 50%. Those cases rest on seven slabs, and no other ligand or sort of surface was tested. With two or more ligands on the atom, one search alone can miss a far lower form. "], "members": [{"member": "amorphous Al₂O₃ with 7.2 F per nm²", "note": "[Al with 2 acac] → [vacancy] + AlF(acac)₂. With 2 acac, the Al atom has moved 2.8 Å from its site. The whole face can rebuild to a lower form. Its own record lists a doubt.", "r²SCAN+rVV10": 3.43, "HSE06-D3(BJ)": 3.33, "rev-vdW-DF2": 2.93, "RPBE": 0.73, "ωB97M-V": 3.51}, {"member": "fluorinated α-Al₂O₃(0001), with 10.2 F per nm²", "note": "[Al with 2 acac] → [vacancy] + AlF(acac)₂. It starts from a rebuilt surface, 0.97 eV below the prepared one in r²SCAN+rVV10, in which the Al atom has moved 5.5 Å and has 3 F and 3 O as neighbours. Its own record lists a doubt.", "r²SCAN+rVV10": 5.28, "HSE06-D3(BJ)": 5.32, "rev-vdW-DF2": 4.7, "RPBE": 2.26, "ωB97M-V": 5.32}, {"member": "fluorinated α-Al₂O₃(0001), with 15.3 F per nm²", "note": "[Al with 2 acac] → [vacancy] + AlF(acac)₂. With 2 acac, the Al atom has moved 3.1 Å from its site, and is already partly removed. By a learned potential, the surface with 2 acac on its Al atom and 2 F fewer is metastable by about 0.6 eV. Its own record lists a doubt.", "r²SCAN+rVV10": 2.06, "HSE06-D3(BJ)": 2.13, "rev-vdW-DF2": 1.76, "RPBE": 0.06, "ωB97M-V": 2.14}], "agreement": {"margin": 0.03, "all methods but RPBE": {"on_each_member's_sign": {"agree": 3, "disagree": 0}, "on_each_pair's_order": {"agree": 3, "disagree": 0}}, "all methods": {"on_each_member's_sign": {"agree": 3, "disagree": 0}, "on_each_pair's_order": {"agree": 3, "disagree": 0}}, "HSE06-D3(BJ) against r²SCAN+rVV10": {"on_each_member's_sign": {"agree": 3, "disagree": 0}, "on_each_pair's_order": {"agree": 3, "disagree": 0}, "mean_difference": 0.00333, "mean_absolute_difference_as_percent_of_the_mean_size": 1.9, "mean_absolute_difference_in_changes_between_members_as_percent_of_their_mean_size": 5.3}, "rev-vdW-DF2 against r²SCAN+rVV10": {"on_each_member's_sign": {"agree": 3, "disagree": 0}, "on_each_pair's_order": {"agree": 3, "disagree": 0}, "mean_difference": -0.46, "mean_absolute_difference_as_percent_of_the_mean_size": 12.8, "mean_absolute_difference_in_changes_between_members_as_percent_of_their_mean_size": 8.7}, "ωB97M-V against r²SCAN+rVV10": {"on_each_member's_sign": {"agree": 3, "disagree": 0}, "on_each_pair's_order": {"agree": 3, "disagree": 0}, "mean_difference": 0.0667, "mean_absolute_difference_as_percent_of_the_mean_size": 1.9, "mean_absolute_difference_in_changes_between_members_as_percent_of_their_mean_size": 1.2}, "RPBE against r²SCAN+rVV10": {"on_each_member's_sign": {"agree": 3, "disagree": 0}, "on_each_pair's_order": {"agree": 3, "disagree": 0}, "mean_difference": -2.57, "mean_absolute_difference_as_percent_of_the_mean_size": 71.7, "mean_absolute_difference_in_changes_between_members_as_percent_of_their_mean_size": 31.7}}}, {"quantity": "the energy of the whole removal from this site, in eV", "methods_and_checks": ["A model of a step in thermal atomic layer etching. Materials and reagents are varied systematically, so this pair needn't be a known or workable etch. Each value is the energy of its equation's right side less the left, so a large positive one is a very unfavourable step. What isn't in square brackets is a gas. Each gas is the one written molecule, though some would condense or form dimers, as those of Al and Ga do strongly. Plane-wave PAW DFT, with no zero-point terms. Learned potentials proposed the structures, r²SCAN+rVV10 converged them, and any other method is a single point on those. RPBE has no dispersion term, so can put a state that dispersion binds, as it does a large adsorbed molecule, far too high. This sort missed our check against the temperatures at which chlorosilanes and TiCl₄ begin to etch fluoride powders, which tests only an order. Over 17 cases, the energy of an atom's whole removal from one flat face in r²SCAN+rVV10 put 28 of 38 like pairs (74%) in the measured order, where the mark was 75% and chance gives 50%. Those cases rest on seven slabs, and no other ligand or sort of surface was tested. With two or more ligands on the atom, one search alone can miss a far lower form. "], "members": [{"member": "amorphous Al₂O₃ with 7.2 F per nm²", "note": "[surface] + 2 Hacac → [vacancy] + AlF(acac)₂ + 2 HF. The whole face can rebuild to a lower form. Its own record lists a doubt.", "r²SCAN+rVV10": 2.21, "HSE06-D3(BJ)": 2.11, "rev-vdW-DF2": 1.89, "RPBE": 1.24, "ωB97M-V": 1.98}, {"member": "fluorinated α-Al₂O₃(0001), with 10.2 F per nm²", "note": "[surface] + 2 Hacac → [vacancy] + AlF(acac)₂ + 2 HF. It starts from a rebuilt surface, 0.97 eV below the prepared one in r²SCAN+rVV10, in which the Al atom has moved 5.5 Å and has 3 F and 3 O as neighbours. Its own record lists a doubt.", "r²SCAN+rVV10": 3.35, "HSE06-D3(BJ)": 3.19, "rev-vdW-DF2": 3.02, "RPBE": 2.35, "ωB97M-V": 3.12}, {"member": "fluorinated α-Al₂O₃(0001), with 15.3 F per nm²", "note": "[surface] + 2 Hacac → [vacancy] + AlF(acac)₂ + 2 HF. Its own record lists a doubt.", "r²SCAN+rVV10": 3.75, "HSE06-D3(BJ)": 3.5, "rev-vdW-DF2": 3.14, "RPBE": 1.93, "ωB97M-V": 3.49}], "agreement": {"margin": 0.03, "all methods but RPBE": {"on_each_member's_sign": {"agree": 3, "disagree": 0}, "on_each_pair's_order": {"agree": 3, "disagree": 0}}, "all methods": {"on_each_member's_sign": {"agree": 3, "disagree": 0}, "on_each_pair's_order": {"agree": 2, "disagree": 1}}, "HSE06-D3(BJ) against r²SCAN+rVV10": {"on_each_member's_sign": {"agree": 3, "disagree": 0}, "on_each_pair's_order": {"agree": 3, "disagree": 0}, "mean_difference": -0.17, "mean_absolute_difference_as_percent_of_the_mean_size": 5.5, "mean_absolute_difference_in_changes_between_members_as_percent_of_their_mean_size": 9.7}, "rev-vdW-DF2 against r²SCAN+rVV10": {"on_each_member's_sign": {"agree": 3, "disagree": 0}, "on_each_pair's_order": {"agree": 3, "disagree": 0}, "mean_difference": -0.42, "mean_absolute_difference_as_percent_of_the_mean_size": 13.5, "mean_absolute_difference_in_changes_between_members_as_percent_of_their_mean_size": 18.8}, "ωB97M-V against r²SCAN+rVV10": {"on_each_member's_sign": {"agree": 3, "disagree": 0}, "on_each_pair's_order": {"agree": 3, "disagree": 0}, "mean_difference": -0.24, "mean_absolute_difference_as_percent_of_the_mean_size": 7.7, "mean_absolute_difference_in_changes_between_members_as_percent_of_their_mean_size": 1.9}, "RPBE against r²SCAN+rVV10": {"on_each_member's_sign": {"agree": 3, "disagree": 0}, "on_each_pair's_order": {"agree": 2, "disagree": 1}, "mean_difference": -1.26, "mean_absolute_difference_as_percent_of_the_mean_size": 40.7, "mean_absolute_difference_in_changes_between_members_as_percent_of_their_mean_size": 55.2}}}, {"quantity": "the energy to take up the last ligand from another reagent, in eV", "methods_and_checks": ["A model of a step in thermal atomic layer etching. Materials and reagents are varied systematically, so this pair needn't be a known or workable etch. Each value is the energy of its equation's right side less the left, so a large positive one is a very unfavourable step. What isn't in square brackets is a gas. Each gas is the one written molecule, though some would condense or form dimers, as those of Al and Ga do strongly. Plane-wave PAW DFT, with no zero-point terms. Learned potentials proposed the structures, r²SCAN+rVV10 converged them, and any other method is a single point on those. RPBE has no dispersion term, so can put a state that dispersion binds, as it does a large adsorbed molecule, far too high. This sort missed our check against the temperatures at which chlorosilanes and TiCl₄ begin to etch fluoride powders, which tests only an order. Over 17 cases, the energy of an atom's whole removal from one flat face in r²SCAN+rVV10 put 28 of 38 like pairs (74%) in the measured order, where the mark was 75% and chance gives 50%. Those cases rest on seven slabs, and no other ligand or sort of surface was tested. With two or more ligands on the atom, one search alone can miss a far lower form. "], "members": [{"member": "amorphous Al₂O₃ with 7.2 F per nm²", "note": "[Al with 1 acac] + Sn(acac)₂ → [Al with 2 acac] + SnF(acac). With 1 acac, the Al atom has moved 2.8 Å from its site. With 2 acac, the Al atom has moved 2.8 Å from its site. The whole face can rebuild to a lower form. Its own record lists a doubt.", "r²SCAN+rVV10": -0.49, "HSE06-D3(BJ)": -0.47, "rev-vdW-DF2": -0.32, "RPBE": 0.46, "ωB97M-V": -0.52}, {"member": "fluorinated α-Al₂O₃(0001), with 10.2 F per nm²", "note": "[Al with 1 acac] + Sn(acac)₂ → [Al with 2 acac] + SnF(acac). It starts from a rebuilt surface, 0.97 eV below the prepared one in r²SCAN+rVV10, in which the Al atom has moved 5.5 Å and has 3 F and 3 O as neighbours. Its own record lists a doubt.", "r²SCAN+rVV10": -0.7, "HSE06-D3(BJ)": -0.77, "rev-vdW-DF2": -0.59, "RPBE": 0.28, "ωB97M-V": -0.77}, {"member": "fluorinated α-Al₂O₃(0001), with 15.3 F per nm²", "note": "[Al with 1 acac] + Sn(acac)₂ → [Al with 2 acac] + SnF(acac). With 2 acac, the Al atom has moved 3.1 Å from its site, and is already partly removed. By a learned potential, the surface with 2 acac on its Al atom and 2 F fewer is metastable by about 0.6 eV. Its own record lists a doubt.", "r²SCAN+rVV10": 0.25, "HSE06-D3(BJ)": 0.15, "rev-vdW-DF2": -0.07, "RPBE": -0.49, "ωB97M-V": 0.26}], "agreement": {"margin": 0.03, "all methods but RPBE": {"on_each_member's_sign": {"agree": 2, "disagree": 1}, "on_each_pair's_order": {"agree": 3, "disagree": 0}}, "all methods": {"on_each_member's_sign": {"agree": 0, "disagree": 3}, "on_each_pair's_order": {"agree": 1, "disagree": 2}}, "HSE06-D3(BJ) against r²SCAN+rVV10": {"on_each_member's_sign": {"agree": 3, "disagree": 0}, "on_each_pair's_order": {"agree": 3, "disagree": 0}, "mean_difference": -0.05, "mean_absolute_difference_as_percent_of_the_mean_size": 13.2, "mean_absolute_difference_in_changes_between_members_as_percent_of_their_mean_size": 12.6}, "rev-vdW-DF2 against r²SCAN+rVV10": {"on_each_member's_sign": {"agree": 2, "disagree": 1}, "on_each_pair's_order": {"agree": 3, "disagree": 0}, "mean_difference": -0.0133, "mean_absolute_difference_as_percent_of_the_mean_size": 41.7, "mean_absolute_difference_in_changes_between_members_as_percent_of_their_mean_size": 51.6}, "ωB97M-V against r²SCAN+rVV10": {"on_each_member's_sign": {"agree": 3, "disagree": 0}, "on_each_pair's_order": {"agree": 3, "disagree": 0}, "mean_difference": -0.03, "mean_absolute_difference_as_percent_of_the_mean_size": 7.6, "mean_absolute_difference_in_changes_between_members_as_percent_of_their_mean_size": 8.4}, "RPBE against r²SCAN+rVV10": {"on_each_member's_sign": {"agree": 0, "disagree": 3}, "on_each_pair's_order": {"agree": 1, "disagree": 2}, "mean_difference": 0.397, "mean_absolute_difference_as_percent_of_the_mean_size": 185.4, "mean_absolute_difference_in_changes_between_members_as_percent_of_their_mean_size": 181.1}}}, {"quantity": "the energy of the whole removal from this site by that reagent, in eV", "methods_and_checks": ["A model of a step in thermal atomic layer etching. Materials and reagents are varied systematically, so this pair needn't be a known or workable etch. Each value is the energy of its equation's right side less the left, so a large positive one is a very unfavourable step. What isn't in square brackets is a gas. Each gas is the one written molecule, though some would condense or form dimers, as those of Al and Ga do strongly. Plane-wave PAW DFT, with no zero-point terms. Learned potentials proposed the structures, r²SCAN+rVV10 converged them, and any other method is a single point on those. RPBE has no dispersion term, so can put a state that dispersion binds, as it does a large adsorbed molecule, far too high. This sort missed our check against the temperatures at which chlorosilanes and TiCl₄ begin to etch fluoride powders, which tests only an order. Over 17 cases, the energy of an atom's whole removal from one flat face in r²SCAN+rVV10 put 28 of 38 like pairs (74%) in the measured order, where the mark was 75% and chance gives 50%. Those cases rest on seven slabs, and no other ligand or sort of surface was tested. With two or more ligands on the atom, one search alone can miss a far lower form. "], "members": [{"member": "amorphous Al₂O₃ with 7.2 F per nm²", "note": "[surface] + 2 Sn(acac)₂ → [vacancy] + AlF(acac)₂ + 2 SnF(acac). The whole face can rebuild to a lower form. Its own record lists a doubt.", "r²SCAN+rVV10": 1.76, "HSE06-D3(BJ)": 1.66, "rev-vdW-DF2": 1.37, "RPBE": 0.1, "ωB97M-V": 1.68}, {"member": "fluorinated α-Al₂O₃(0001), with 10.2 F per nm²", "note": "[surface] + 2 Sn(acac)₂ → [vacancy] + AlF(acac)₂ + 2 SnF(acac). It starts from a rebuilt surface, 0.97 eV below the prepared one in r²SCAN+rVV10, in which the Al atom has moved 5.5 Å and has 3 F and 3 O as neighbours. Its own record lists a doubt.", "r²SCAN+rVV10": 2.89, "HSE06-D3(BJ)": 2.73, "rev-vdW-DF2": 2.5, "RPBE": 1.21, "ωB97M-V": 2.83}, {"member": "fluorinated α-Al₂O₃(0001), with 15.3 F per nm²", "note": "[surface] + 2 Sn(acac)₂ → [vacancy] + AlF(acac)₂ + 2 SnF(acac). Its own record lists a doubt.", "r²SCAN+rVV10": 3.29, "HSE06-D3(BJ)": 3.05, "rev-vdW-DF2": 2.62, "RPBE": 0.8, "ωB97M-V": 3.19}], "agreement": {"margin": 0.03, "all methods but RPBE": {"on_each_member's_sign": {"agree": 3, "disagree": 0}, "on_each_pair's_order": {"agree": 3, "disagree": 0}}, "all methods": {"on_each_member's_sign": {"agree": 3, "disagree": 0}, "on_each_pair's_order": {"agree": 2, "disagree": 1}}, "HSE06-D3(BJ) against r²SCAN+rVV10": {"on_each_member's_sign": {"agree": 3, "disagree": 0}, "on_each_pair's_order": {"agree": 3, "disagree": 0}, "mean_difference": -0.167, "mean_absolute_difference_as_percent_of_the_mean_size": 6.3, "mean_absolute_difference_in_changes_between_members_as_percent_of_their_mean_size": 9.2}, "rev-vdW-DF2 against r²SCAN+rVV10": {"on_each_member's_sign": {"agree": 3, "disagree": 0}, "on_each_pair's_order": {"agree": 3, "disagree": 0}, "mean_difference": -0.483, "mean_absolute_difference_as_percent_of_the_mean_size": 18.3, "mean_absolute_difference_in_changes_between_members_as_percent_of_their_mean_size": 18.3}, "ωB97M-V against r²SCAN+rVV10": {"on_each_member's_sign": {"agree": 3, "disagree": 0}, "on_each_pair's_order": {"agree": 3, "disagree": 0}, "mean_difference": -0.08, "mean_absolute_difference_as_percent_of_the_mean_size": 3.0, "mean_absolute_difference_in_changes_between_members_as_percent_of_their_mean_size": 2.6}, "RPBE against r²SCAN+rVV10": {"on_each_member's_sign": {"agree": 3, "disagree": 0}, "on_each_pair's_order": {"agree": 2, "disagree": 1}, "mean_difference": -1.94, "mean_absolute_difference_as_percent_of_the_mean_size": 73.4, "mean_absolute_difference_in_changes_between_members_as_percent_of_their_mean_size": 54.2}}}]}